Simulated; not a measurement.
{"material": "amorphous SiO₂/largely crystalline HfO₂ with an oxide layer of 50% Ce and 50% Gd, at 10.9×10¹⁴ cations/cm²", "family": "thinner and thicker dipole layers between amorphous silica and largely crystalline hafnia", "design": {"dopant": "Ce", "codopant": "Gd", "share": 50, "cations": 12}, "added_cations_1e14_per_cm2": {"Ce": 5.44, "Gd": 5.44}, "method": "Learned potentials made this structure. NEP89 quenched the two films, and PET-MAD relaxed them, and then, with every mass set to 25 u, melted the middle of the stack at 5000 K, held it at 3200 K for 4.5 ps, cooled it to 1400 K in 9 ps and then to 100 K, and relaxed it. r²SCAN in VASP at 420 eV (PAW, Γ point, dipole correction) then relaxed it for up to 12 steps, towards 0.12 eV/Å. Atoms tagged 0 stayed where the potentials put them, and those tagged 2 moved as one body. A threshold shift is the vacuum step of a blank, which is the same stack with a layer of HfO₂, less this stack's. The learned potential is poor for open 4f shells, so it melted Y in place of Gd, and only the DFT relaxation tells the two apart. There Gd is trivalent, with its 4f electrons held in the core, so their levels are left out of the gap. Our DFT code has no PAW file of Eu, Gd or Yb with 4f in the core, so VASP calculated these cells. The undoped ones are our DFT code's. The blank's layer has as many cations as this one. What HSE06 adds to the blank is taken from a blank with eight. No cell was tested for whether bonds still join the silica to the hafnia.", "check_against_measurements": "At this dose the method failed its check. With La, Al and Y, mean shifts from the blank were 0.37 V off, where predicting no shift gives 0.29, though the three came out in the measured order. From the stack with no layer, which wasn't the check's zero, they were 0.20 V off. The measured values were interpolated or scaled from other doses, and the other elements and quantities are unchecked at this one. No measured shift was compared for Ce. Measured with Gd alone, in other stacks: about −0.35 V from a cap of unknown dose, though +0.11 V without the gate's silicon overlayer (Caraveo-Frescas et al., Applied Physics Letters, 2012).", "limits": "There is no silicon channel, gate metal or fixed charge, and the layer was put at the interface by hand. The potentials have no explicit long-range electrostatics. PET-MAD's energies favour large dipoles more than r²SCAN's do, so it probably exaggerates differences between layers. The slab's free faces can set its gap. The melt's height is fixed by an assumed volume for each oxide, which the added thickness mostly repeats.", "note": "This is one small glass. Its step scatters from glass to glass by 0.6 to 1.2 V, depending on the layer, so only the mean of many is a prediction. A state's shares are of its weight inside VASP's PAW spheres, and another division would give other shares.", "zero_of_the_shifts": "The blank only adds HfO₂ to HfO₂, which should shift nothing, yet its vacuum step lies 0.41 ± 0.05 V from that of the stack with no layer, for an unknown cause. So the zero of these shifts is unsure by about that much, and those from the blank were mostly more negative than the measured ones.", "threshold_shift_of_all_cells_V": {"mean": -0.702, "standard_error": 0.07, "cells": 125, "mean_from_the_stack_with_no_layer": -0.285}, "r2SCAN": {"vacuum_step_hafnia_less_silica_eV": -0.645, "slab_gap_eV": 1.146, "highest_filled_state_shares": {"O": 0.93, "Si": 0.0, "Hf": 0.04, "Ce": 0.01, "Gd": 0.01}, "lowest_empty_state_shares": {"O": 0.01, "Si": 0.0, "Hf": 0.0, "Ce": 0.99, "Gd": 0.0}, "threshold_shift_V": -0.808, "largest_force_left_eV_per_angstrom": 0.293, "dopants": {"Ce": {"effective_coordination_number": 5.46, "oxygen_bond_angstrom": 2.256, "share_of_its_oxygens_on_Si": 0.44, "share_of_its_oxygens_on_Hf": 0.47}, "Gd": {"effective_coordination_number": 5.83, "oxygen_bond_angstrom": 2.292, "share_of_its_oxygens_on_Si": 0.28, "share_of_its_oxygens_on_Hf": 0.59}}, "Si_O_Si_bridges": 40, "oxygens_on_one_Si": 16, "O_O_bonds": 0}, "structure_from_the_learned_potentials": {"cell_angstrom": [10.5, 10.5, 31.0], "elements": "O Si O Si O O Si Si O Si O Si O O O O Si O O O O Si Si O O O Si O O O O O Si O O O O Si O O O O Si O O Si Si Si O O O Si O O Si O O O O O O Si Si O O O O O Si Si Si Si O O O O O Hf O Hf O Hf O O O O Hf O O O Hf O O O Hf Hf O O O O O Hf O O O Hf O O O O O Hf Hf Hf Hf Hf Hf O O Hf O O O O Hf Hf O Hf O O Hf O Hf O O O O Hf Hf Hf O O O O O Ce O O O O O O O O O O O Ce O O O Gd O Ce O Ce Gd O Gd Ce Gd O O O Ce Gd Gd", "tags": "110001111000001110101000011001101010100010010100000011001001111111111100121211121111221212211211111221221222122112122122212212122222111122121211111111111111111111111111111111111", "positions_angstrom": [[1.214, 1.92, 11.58], [7.619, 3.668, 10.948], [5.775, 4.204, 5.625], [0.482, 7.724, 6.269], [7.397, 4.171, 7.635], [2.757, 3.559, 9.998], [5.578, 10.254, 10.997], [4.332, 7.523, 11.681], [7.119, 3.206, 12.415], [7.151, 4.893, 6.189], [1.87, 5.605, 8.504], [2.647, 4.184, 8.514], [4.549, 8.046, 6.527], [10.038, 4.964, 7.5], [7.115, 2.66, 9.754], [7.232, 5.128, 10.342], [6.394, 6.413, 9.882], [0.224, 9.252, 5.724], [7.464, 7.668, 9.85], [6.677, 8.81, 7.64], [5.747, 0.613, 12.339], [1.114, 0.074, 6.177], [10.056, 5.0, 5.869], [2.691, 8.866, 8.43], [0.391, 0.531, 7.545], [1.198, 4.49, 11.861], [2.192, 3.235, 11.496], [0.072, 7.45, 7.844], [1.223, 1.496, 5.396], [10.265, 5.892, 10.03], [10.336, 10.19, 12.198], [8.544, 4.627, 5.365], [2.89, 9.398, 9.925], [0.797, 4.043, 5.389], [3.432, 3.038, 12.494], [3.434, 2.932, 5.68], [6.818, 10.197, 9.938], [5.918, 7.465, 7.158], [4.088, 4.281, 7.779], [10.306, 6.548, 5.387], [4.829, 10.412, 17.524], [8.363, 1.619, 7.73], [0.286, 5.98, 8.525], [9.251, 3.762, 11.219], [2.669, 10.062, 6.23], [5.615, 5.761, 15.417], [9.507, 0.617, 8.353], [7.537, 9.067, 8.985], [5.611, 6.534, 8.45], [2.092, 7.518, 6.217], [8.942, 9.605, 8.457], [4.738, 3.371, 6.583], [7.707, 8.099, 19.593], [9.881, 1.054, 9.888], [7.131, 2.637, 8.12], [1.788, 3.089, 7.642], [4.001, 7.249, 13.196], [5.706, 2.26, 7.353], [6.842, 6.506, 6.221], [1.44, 2.803, 17.085], [4.186, 10.371, 10.147], [0.47, 0.6, 11.014], [4.848, 10.472, 15.905], [5.144, 6.366, 10.925], [6.653, 6.816, 14.661], [3.055, 8.092, 10.875], [5.49, 8.728, 11.676], [1.559, 10.177, 10.285], [9.904, 9.793, 13.746], [10.237, 5.062, 11.428], [1.808, 2.898, 6.005], [3.081, 8.616, 6.864], [2.076, 5.611, 21.94], [2.005, 9.1, 25.631], [8.977, 2.846, 21.712], [5.505, 9.098, 25.627], [5.563, 8.077, 21.334], [0.322, 7.066, 21.544], [8.848, 7.423, 16.759], [3.756, 2.7, 25.194], [3.718, 5.637, 19.961], [3.737, 1.691, 21.5], [7.471, 2.973, 19.681], [9.055, 8.103, 21.703], [3.758, 4.17, 23.803], [7.258, 4.169, 23.812], [7.513, 6.662, 18.055], [2.014, 6.657, 25.576], [3.418, 2.997, 19.767], [0.255, 4.173, 23.815], [7.255, 2.696, 25.198], [0.447, 8.75, 14.534], [3.72, 0.422, 19.903], [9.005, 6.656, 25.583], [3.786, 6.987, 21.495], [0.231, 1.837, 21.601], [1.746, 5.203, 18.198], [2.236, 8.098, 16.955], [2.033, 8.164, 21.688], [2.009, 3.849, 25.623], [7.26, 1.444, 23.612], [2.025, 9.699, 20.173], [3.764, 6.698, 23.617], [0.248, 1.447, 23.617], [1.72, 10.466, 18.156], [5.508, 5.287, 24.1], [0.253, 9.418, 23.818], [7.258, 6.696, 23.621], [0.202, 3.081, 19.751], [3.754, 9.418, 23.811], [9.004, 3.847, 25.631], [9.008, 4.328, 20.248], [1.927, 4.415, 20.194], [3.757, 7.949, 25.204], [9.051, 9.584, 20.229], [0.255, 7.952, 25.211], [9.006, 5.288, 24.107], [1.934, 2.909, 21.742], [5.507, 1.404, 25.563], [7.256, 7.948, 25.208], [3.754, 1.443, 23.612], [8.926, 0.288, 21.97], [7.258, 9.416, 23.813], [5.507, 6.654, 25.577], [0.271, 4.482, 16.929], [0.254, 2.7, 25.201], [5.494, 2.77, 21.586], [5.506, 0.032, 24.094], [0.258, 6.699, 23.626], [9.004, 9.1, 25.635], [2.004, 0.036, 24.1], [5.503, 3.846, 25.624], [7.274, 6.912, 21.497], [9.409, 9.97, 18.097], [9.242, 2.572, 16.807], [8.84, 5.524, 21.967], [2.004, 1.408, 25.568], [9.004, 0.036, 24.101], [7.204, 1.582, 21.456], [2.009, 5.289, 24.101], [2.055, 0.332, 21.937], [9.002, 1.405, 25.574], [0.752, 6.186, 15.745], [5.529, 5.627, 21.959], [5.232, 4.506, 14.484], [5.198, 2.571, 13.682], [7.26, 5.607, 19.869], [6.952, 2.524, 15.139], [0.177, 5.593, 20.246], [5.506, 0.328, 21.95], [7.337, 0.231, 19.908], [9.455, 4.509, 15.118], [0.199, 0.434, 20.183], [6.54, 5.325, 16.737], [9.052, 4.911, 18.112], [4.175, 9.251, 15.049], [5.301, 3.078, 17.943], [9.362, 6.616, 14.619], [4.195, 6.39, 15.906], [6.393, 10.33, 15.351], [9.682, 0.695, 14.485], [8.81, 2.634, 14.171], [9.711, 6.027, 12.599], [6.289, 8.848, 13.92], [8.53, 8.85, 13.69], [7.254, 3.079, 17.261], [0.059, 1.42, 18.127], [3.506, 8.276, 19.678], [3.436, 1.768, 17.822], [0.272, 8.586, 17.333], [3.52, 6.71, 17.99], [0.348, 8.365, 19.726], [4.201, 1.426, 15.552], [5.674, 7.508, 18.133], [5.54, 9.379, 19.511], [2.604, 7.631, 14.836], [5.438, 4.165, 20.03]]}, "structure_after_r2SCAN": {"cell_angstrom": [10.5, 10.5, 31.0], "elements": "O Si O Si O O Si Si O Si O Si O O O O Si O O O O Si Si O O O Si O O O O O Si O O O O Si O O O O Si O O Si Si Si O O O Si O O Si O O O O O O Si Si O O O O O Si Si Si Si O O O O O Hf O Hf O Hf O O O O Hf O O O Hf O O O Hf Hf O O O O O Hf O O O Hf O O O O O Hf Hf Hf Hf Hf Hf O O Hf O O O O Hf Hf O Hf O O Hf O Hf O O O O Hf Hf Hf O O O O O Ce O O O O O O O O O O O Ce O O O Gd O Ce O Ce Gd O Gd Ce Gd O O O Ce Gd Gd", "tags": "110001111000001110101000011001101010100010010100000011001001111111111100121211121111221212211211111221221222122112122122212212122222111122121211111111111111111111111111111111111", "positions_angstrom": [[1.168, 2.059, 11.58], [7.573, 3.735, 10.926], [5.775, 4.204, 5.625], [0.482, 7.724, 6.269], [7.397, 4.171, 7.635], [2.731, 3.604, 10.01], [5.559, 10.372, 10.882], [4.327, 7.66, 11.648], [6.981, 3.369, 12.38], [7.151, 4.893, 6.189], [1.87, 5.605, 8.504], [2.647, 4.184, 8.514], [4.549, 8.046, 6.527], [10.038, 4.964, 7.5], [7.111, 2.689, 9.756], [7.193, 5.178, 10.312], [6.352, 6.462, 9.899], [0.224, 9.252, 5.724], [7.439, 7.7, 9.872], [6.677, 8.81, 7.64], [5.651, 0.736, 12.23], [1.114, 0.074, 6.177], [10.056, 5.0, 5.869], [2.691, 8.866, 8.43], [0.391, 0.531, 7.545], [1.116, 4.644, 11.835], [2.109, 3.388, 11.5], [0.072, 7.45, 7.844], [1.223, 1.496, 5.396], [10.191, 5.931, 9.995], [10.236, 10.364, 12.114], [8.544, 4.627, 5.365], [2.865, 9.5, 9.882], [0.797, 4.043, 5.389], [3.322, 3.294, 12.533], [3.434, 2.932, 5.68], [6.825, 10.269, 9.865], [5.918, 7.465, 7.158], [4.088, 4.281, 7.779], [10.306, 6.548, 5.387], [4.412, 10.95, 17.368], [8.363, 1.619, 7.73], [0.286, 5.98, 8.525], [9.187, 3.841, 11.289], [2.669, 10.062, 6.23], [5.366, 6.26, 15.349], [9.507, 0.617, 8.353], [7.537, 9.067, 8.985], [5.611, 6.534, 8.45], [2.092, 7.518, 6.217], [8.942, 9.605, 8.457], [4.738, 3.371, 6.583], [7.415, 8.862, 19.414], [9.877, 1.161, 9.837], [7.131, 2.637, 8.12], [1.788, 3.089, 7.642], [3.992, 7.576, 13.186], [5.706, 2.26, 7.353], [6.842, 6.506, 6.221], [1.229, 3.483, 16.876], [4.174, 10.469, 10.025], [0.451, 0.746, 10.975], [4.468, 10.946, 15.76], [5.108, 6.436, 10.958], [6.439, 7.298, 14.611], [3.036, 8.207, 10.852], [5.489, 8.842, 11.541], [1.564, 10.31, 10.288], [9.648, 10.152, 13.627], [10.136, 5.191, 11.434], [1.808, 2.898, 6.005], [3.081, 8.616, 6.864], [1.749, 6.427, 21.737], [1.675, 9.95, 25.407], [8.68, 3.642, 21.51], [5.175, 9.948, 25.403], [5.26, 8.859, 21.139], [-0.005, 7.846, 21.334], [8.661, 8.012, 16.62], [3.426, 3.55, 24.969], [3.382, 6.403, 19.795], [3.42, 2.49, 21.282], [7.21, 3.718, 19.47], [8.739, 8.904, 21.521], [3.428, 5.02, 23.578], [6.927, 5.019, 23.587], [7.208, 7.44, 17.91], [1.684, 7.507, 25.351], [3.107, 3.778, 19.557], [-0.075, 5.023, 23.59], [6.924, 3.546, 24.974], [0.117, 9.086, 14.45], [3.366, 1.196, 19.697], [8.674, 7.506, 25.358], [3.473, 7.772, 21.302], [-0.071, 2.62, 21.394], [1.431, 5.917, 18.03], [1.853, 8.638, 16.667], [1.706, 8.956, 21.503], [1.679, 4.699, 25.399], [6.929, 2.294, 23.387], [1.708, 10.439, 20.018], [3.433, 7.548, 23.393], [-0.082, 2.297, 23.392], [1.389, 11.078, 17.934], [5.178, 6.137, 23.875], [-0.077, 10.268, 23.593], [6.928, 7.546, 23.396], [-0.084, 3.828, 19.563], [3.424, 10.268, 23.586], [8.673, 4.697, 25.407], [8.722, 5.096, 20.059], [1.622, 5.189, 20.033], [3.426, 8.799, 24.98], [8.736, 10.353, 20.057], [-0.075, 8.802, 24.986], [8.675, 6.138, 23.883], [1.626, 3.709, 21.543], [5.176, 2.254, 25.339], [6.925, 8.798, 24.983], [3.424, 2.293, 23.387], [8.608, 1.103, 21.754], [6.927, 10.266, 23.589], [5.177, 7.504, 25.352], [0.065, 5.14, 16.788], [-0.076, 3.55, 24.977], [5.187, 3.556, 21.333], [5.176, 0.882, 23.87], [-0.073, 7.549, 23.401], [8.673, 9.949, 25.411], [1.674, 0.885, 23.876], [5.173, 4.696, 25.4], [6.971, 7.694, 21.301], [9.065, 10.707, 17.924], [9.033, 3.123, 16.5], [8.532, 6.34, 21.752], [1.673, 2.258, 25.344], [8.674, 0.886, 23.877], [6.907, 2.388, 21.242], [1.678, 6.139, 23.877], [1.742, 1.143, 21.729], [8.671, 2.255, 25.35], [0.59, 6.47, 15.362], [5.217, 6.438, 21.738], [5.154, 4.918, 14.496], [5.105, 2.924, 13.679], [7.001, 6.372, 19.665], [6.798, 2.871, 15.066], [-0.128, 6.346, 20.06], [5.179, 1.13, 21.707], [7.03, 1.003, 19.724], [8.845, 5.148, 15.136], [-0.093, 1.16, 20.019], [6.207, 5.982, 16.771], [8.79, 5.506, 17.936], [3.83, 9.724, 14.886], [5.094, 3.64, 17.736], [9.052, 7.096, 14.467], [3.924, 6.872, 15.773], [6.022, 10.84, 15.22], [9.513, 1.081, 14.33], [8.704, 3.093, 14.119], [9.564, 6.196, 12.534], [5.967, 9.302, 13.829], [8.235, 9.284, 13.551], [7.079, 3.814, 17.082], [-0.193, 2.134, 17.969], [3.201, 9.04, 19.517], [3.189, 2.462, 17.627], [-0.035, 9.358, 17.163], [3.258, 7.471, 17.823], [0.022, 9.119, 19.556], [3.874, 1.914, 15.358], [5.418, 8.286, 17.921], [5.234, 10.173, 19.38], [2.26, 7.967, 14.617], [5.139, 4.939, 19.748]]}, "run_times": ["melt and quench of 2 cells with the learned potential PET-MAD, 64 runs (177 atoms): 2,506 to 5,642 s each on 4 vCPUs (AMD EPYC, Intel Xeon).", "r²SCAN relaxation in VASP, 128 runs (177 atoms): 2,319 to 20,330 s each on 16 vCPUs (AMD EPYC, Intel Xeon).", "HSE06 single point in VASP, 4 runs (177 atoms): 1,984 to 5,320 s each on 16 vCPUs (AMD EPYC)."]}